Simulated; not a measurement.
{"formula": "C3H11Br3InNSi", "space_group": "P2_1/c", "property": "electric field gradients and quadrupole couplings", "method": {"name": "r²SCAN+rVV10", "program": "dft", "known_error": "In our tests on 74 crystals, 83 quadrupole couplings of various elements lay typically 10% from the measured ones, and within 25% four times in five, though small ones can be far off."}, "notes": ["The gradients are for atoms at rest. Vzz is the tensor's principal value of largest size. A coupling is the size of eQVzz/h, for the isotope's tabulated quadrupole moment Q (Stone, IAEA, INDC(NDS)-0833, 2021). A site's number counts its element's sites in the structure's order.", "Spin–orbit coupling is left out, which can move the gradients at and beside In. In our tests it moved some heavy elements' by next to nothing, and Bi's in Bi₂Se₃ by over half.", "Our tests had no ²H, and no ¹⁴N in a molecule. Where water or a CH₃, NH₃ or NH₄ group turns, a measured coupling is an average, and can be far smaller.", "The remaining notes are on the crystal's structure and ground state.", "In a crystal of molecules, the gap in r²SCAN+rVV10 was typically 35 to 45% narrower than by G₀W₀ in our tests."], "values": {"sites": {"N": {"Vzz_1e21_V_per_m2": 2.95, "asymmetry": 0.66, "isotope": "14N", "quadrupole_coupling_size_MHz": 1.46, "highest_NQR_line_MHz": 1.34}, "H1": {"Vzz_1e21_V_per_m2": 3.23, "asymmetry": 0.03, "isotope": "2H", "quadrupole_coupling_size_MHz": 0.223, "highest_NQR_line_MHz": 0.169}, "H2": {"Vzz_1e21_V_per_m2": 3.23, "asymmetry": 0.04, "isotope": "2H", "quadrupole_coupling_size_MHz": 0.223, "highest_NQR_line_MHz": 0.17}, "H3": {"Vzz_1e21_V_per_m2": 2.81, "asymmetry": 0.03, "isotope": "2H", "quadrupole_coupling_size_MHz": 0.194, "highest_NQR_line_MHz": 0.147}, "H4": {"Vzz_1e21_V_per_m2": 2.84, "asymmetry": 0.03, "isotope": "2H", "quadrupole_coupling_size_MHz": 0.196, "highest_NQR_line_MHz": 0.148}, "H5": {"Vzz_1e21_V_per_m2": 2.88, "asymmetry": 0.02, "isotope": "2H", "quadrupole_coupling_size_MHz": 0.199, "highest_NQR_line_MHz": 0.15}, "H6": {"Vzz_1e21_V_per_m2": 2.86, "asymmetry": 0.02, "isotope": "2H", "quadrupole_coupling_size_MHz": 0.197, "highest_NQR_line_MHz": 0.149}, "H7": {"Vzz_1e21_V_per_m2": 2.83, "asymmetry": 0.03, "isotope": "2H", "quadrupole_coupling_size_MHz": 0.196, "highest_NQR_line_MHz": 0.148}, "H8": {"Vzz_1e21_V_per_m2": 2.81, "asymmetry": 0.02, "isotope": "2H", "quadrupole_coupling_size_MHz": 0.194, "highest_NQR_line_MHz": 0.147}, "H9": {"Vzz_1e21_V_per_m2": 2.87, "asymmetry": 0.03, "isotope": "2H", "quadrupole_coupling_size_MHz": 0.198, "highest_NQR_line_MHz": 0.15}, "H10": {"Vzz_1e21_V_per_m2": 2.84, "asymmetry": 0.02, "isotope": "2H", "quadrupole_coupling_size_MHz": 0.197, "highest_NQR_line_MHz": 0.149}, "H11": {"Vzz_1e21_V_per_m2": 2.82, "asymmetry": 0.03, "isotope": "2H", "quadrupole_coupling_size_MHz": 0.195, "highest_NQR_line_MHz": 0.148}, "In": {"Vzz_1e21_V_per_m2": -2.27, "asymmetry": 0.36, "isotope": "115In", "quadrupole_coupling_size_MHz": 42.3, "highest_NQR_line_MHz": 6.98}, "Si": {"Vzz_1e21_V_per_m2": 7.18, "asymmetry": 0.05}, "C1": {"Vzz_1e21_V_per_m2": -0.81, "asymmetry": 0.21}, "C2": {"Vzz_1e21_V_per_m2": -0.95, "asymmetry": 0.07}, "C3": {"Vzz_1e21_V_per_m2": -0.9, "asymmetry": 0.33}, "Br1": {"Vzz_1e21_V_per_m2": 37.0, "asymmetry": 0.11, "Vzz_axis": "towards a neighbouring In", "isotope": "79Br", "quadrupole_coupling_size_MHz": 276, "highest_NQR_line_MHz": 138}, "Br2": {"Vzz_1e21_V_per_m2": 38.1, "asymmetry": 0.03, "Vzz_axis": "towards a neighbouring In", "isotope": "79Br", "quadrupole_coupling_size_MHz": 284, "highest_NQR_line_MHz": 142}, "Br3": {"Vzz_1e21_V_per_m2": 36.3, "asymmetry": 0.11, "Vzz_axis": "towards a neighbouring In", "isotope": "79Br", "quadrupole_coupling_size_MHz": 271, "highest_NQR_line_MHz": 136}}}, "structure": {"cell": {"a": 9.003, "b": 10.311, "c": 12.691, "beta": 106.68}, "sites": [["N", "4e", 0.1628, 0.244, 0.218], ["H", "4e", 0.0945, 0.2388, 0.138], ["H", "4e", 0.1641, 0.1513, 0.2478], ["H", "4e", 0.2624, 0.0537, 0.5691], ["H", "4e", 0.3046, -0.024, 0.6985], ["H", "4e", 0.3411, 0.1601, 0.0522], ["H", "4e", 0.4087, 0.063, 0.1704], ["H", "4e", 0.4573, 0.1275, 0.9094], ["H", "4e", 0.3979, 0.7134, 0.6303], ["H", "4e", 0.4564, 0.0216, 0.6438], ["H", "4e", 0.4572, 0.2006, 0.4084], ["H", "4e", 0.4639, 0.673, 0.3667], ["In", "4e", 0.023, 0.149, 0.8049], ["Si", "4e", 0.3601, 0.2118, 0.7188], ["C", "4e", 0.3435, 0.0509, 0.6517], ["C", "4e", 0.4171, 0.1592, 0.1364], ["C", "4e", 0.4788, 0.2128, 0.865], ["Br", "4e", 0.0232, 0.6858, 0.0632], ["Br", "4e", 0.165, 0.5476, 0.3969], ["Br", "4e", 0.2268, 0.5807, 0.8316]], "relaxed_in": "r²SCAN+rVV10", "starting_structure": "a calculated one from the Materials Project"}, "ground_state": {"method": "r²SCAN+rVV10", "program": "dft", "energy_above_hull_meV_per_atom": 51, "magnetic_order": "none"}, "notes_on_the_results": {"notes": ["By Löwdin's projections, Br1's p orbital along the axis of Vzz holds 1.59 electrons, and the two across it 1.91 each on average; Br2's p orbital along the axis of Vzz holds 1.58 electrons, and the two across it 1.91 each on average; Br3's p orbital along the axis of Vzz holds 1.59 electrons, and the two across it 1.91 each on average. These counts move charge from anions to cations, so they compare only between sites with like neighbours, and to about 0.03 electron. In our tests such counts followed large changes of a gradient, but not always those of about 10%."]}, "run_times": {"this_property": ["r²SCAN+rVV10 single point with electric field gradients (80 atoms, 36 k-points): 42 s on 16 vCPUs (Intel Xeon).", "r²SCAN+rVV10 single point (80 atoms, 36 k-points): 74 s on 16 vCPUs (Intel Xeon).", "Together these used 31 vCPU-minutes."]}}